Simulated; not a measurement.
{"formula": "FePd6Ga", "space_group": "P4/mmm", "property": "optical response and colour of a metal", "method": {"name": "r²SCAN", "program": "dft", "known_error": "In our tests on 21 metals, its reflectance near 633 nm missed the measured one by 4 percentage points in the median, but by 19 to 28 in copper, TiN and AuAl₂, and in an earlier test by 38 in VN."}, "notes": ["The spectrum is that of independent particles, without local fields or spin–orbit coupling. The free electrons' damping isn't calculated, but taken as 0.1 eV. The transitions between bands are smeared by 0.1 eV, and their lifetimes, which would smooth peaks and dips, are left out.", "A reflectance is a flat surface's at normal incidence, and the colour is that of its mirror reflection in daylight. They and ε are means over polarisations. The film is free-standing and has that mean ε, and the sunlight is AM1.5G. The sphere is far smaller than the wavelength, and a value for a range is a mean over photon energy.", "These are the figures of the magnetic order that is given, and can change much with that order. The plasma energy and colour can be far off if the moments are false.", "The lowest plasmon is taken as the first energy at which ε₁ rises through zero with an ε₂ under 2, or under 5 if that zero is sharp.", "The remaining notes are on the crystal's structure and ground state.", "r²SCAN puts the magnetic metals Cr, Fe and Co too low in energy beside many of their compounds, so one that has been made can seem unstable, most of all where that element is among its competing phases.", "r²SCAN can give a metal moments that are too large, or that the real one lacks, and can choose the wrong order."], "values": {"unscreened_plasma_energy_of_free_electrons_eV": 4.6, "least_unscreened_plasma_energy_over_polarisations_eV": 4.54, "polarisation_of_plasmon_and_onset": "none, as they are those of the mean ε", "lowest_plasmon_eV": null, "interband_onset_eV": null, "reflectance_percent": {"450 nm": 64, "550 nm": 66, "633 nm": 66, "650 nm": 66}, "permittivity_at_633_nm": {"ε1": -9.5, "ε2": 30}, "interband_ε2": {"0.5 eV": 62, "0.75 eV": 60, "1 eV": 46, "1.25 eV": 36, "1.5 eV": 38, "2 eV": 28, "3 eV": 12, "5 eV": 5.6}, "plasmonic_quality_−ε1/ε2_at_633_nm": 0.32, "colour_CIELAB": {"L*": 85, "a*": -1, "b*": 1, "C*": 2}, "sunlight_absorbed_by_an_opaque_piece_percent": 34, "daylight_through_a_10_nm_film_percent": 16, "width_of_hyperbolic_range_eV": 0.0, "absorption_of_a_small_sphere_in_water_um2_per_um3": {"400 to 700 nm": 13, "700 to 1350 nm": 3.7}, "mean_interband_ε2_from_800_to_2500_nm": 47}, "structure": {"cell": {"a": 3.887, "c": 7.687}, "sites": [["Fe", "1a", 0, 0, 0], ["Pd", "1c", 0.5, 0.5, 0], ["Pd", "1d", 0.5, 0.5, 0.5], ["Pd", "4i", 0, 0.5, 0.2475], ["Ga", "1b", 0, 0, 0.5]], "relaxed_in": "r²SCAN", "starting_structure": "a calculated one from the Alexandria database"}, "ground_state": {"method": "r²SCAN", "program": "dft", "energy_above_hull_meV_per_atom": 35, "magnetic_order": "ferromagnetic"}, "notes_on_the_results": {"notes": ["The free electrons' plasma energy is 4.60 eV (4.6 across c and 4.5 along c). The mean ε₁ first rises through zero at 8.31 eV, but with an ε₂ of 2.7 that is too damped to count as a plasmon. With such a loss a zero counts only if its width is under a fifth of its energy, and this one's width is more than that energy. The mean ε has no plasmon up to 24 eV.", "The mean ε₂ of the transitions between bands is already over 1 at 0.3 eV, the lowest energy that is looked at, so no onset is given.", "The absorption of a small sphere of it in water has no strong, clear peak between 0.5 and 5 eV, but rises to 92 μm² per μm³ by 5 eV. The sphere's plasmon needs ε₁ near −3.5 and a small ε₂.", "From 7.76 eV to 7.91 eV, ε₁ is negative for one polarisation and positive for another, and that is the widest of several such stretches. But to count as hyperbolic it has to be larger in size than ε₂ in both, and no such range is 0.05 eV wide. Within that stretch it comes nearest at 7.84 eV, where ε is 0.03 + 3.0i across c and −0.16 + 3.0i along c."]}, "run_times": {"this_property": ["r²SCAN single point with independent-particle optics (8 atoms, 784 k-points, 196-point k-mesh for the optics, 144 bands, k·p interpolation between the k-points, spin-polarised): 2.3 min on 4 vCPUs (AMD EPYC)."]}}